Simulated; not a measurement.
{"material": "amorphous Si₅₀K₃₀B₂₀ oxide", "nominal_atomic_percent": {"B": 8.16, "K": 12.24, "O": 59.18, "Si": 20.41}, "how_its_cells_were_made": "The learned potential PET-MAD-S 1.6 cooled 6 melts of about 98 atoms (starting temperature 3900 to 4500 K) at 110 to 120 K/ps, with its pressure corrected to DFT's, to 45% of their starting temperature, and then to 300 K in a few ps. VASP, in r²SCAN+rVV10 without spin, then relaxed each glass's atoms and volume at 0 K. Springs kept the hot anions from pairing. So fast a quench leaves more disorder than a real glass has, and the composition may really crystallise or unmix.", "caution": "Some of these results are doubtful; see the notes after them.", "cell": "Number 6 of 6. One cell's values scatter about the glass's.", "atoms_in_the_cell": {"B": 8, "K": 12, "O": 58, "Si": 20}, "structure": {"method": "A learned potential's quench, last relaxed in r²SCAN+rVV10 by our DFT code.", "cubic_cell_side_angstrom": 11.502, "positions_angstrom": {"B": [[7.24, 11.21, 7.39], [3.46, 7.8, 9.29], [9.87, 2.73, 8.87], [0.3, 8.74, 2.8], [11.47, 1.12, 7.53], [11.36, 3.25, 4.58], [7.19, 3.87, 5.24], [1.29, 8.7, 7.87]], "K": [[4.87, 4.68, 11.08], [9.93, 9.65, 6.65], [3.56, 7.52, 1.25], [2.17, 2.62, 10.02], [5.97, 2.75, 8.19], [6.63, 6.65, 7.7], [10.2, 5.79, 6.67], [1.48, 0.11, 4.68], [9.07, 4.77, 2.63], [9.16, 1.32, 4.77], [5.95, 2.48, 1.92], [1.61, 3.55, 1.92]], "O": [[3.73, 10.69, 0.42], [0.81, 2.55, 4.14], [3.15, 10.98, 9.38], [3.97, 8.6, 10.31], [3.32, 0.43, 6.99], [8.17, 10.88, 11.03], [10.76, 2.21, 8.04], [7.96, 11.44, 6.35], [4.91, 0.37, 4.99], [11.19, 0.52, 6.42], [5.9, 0.21, 7.54], [6.64, 2.83, 10.73], [0.17, 8.82, 8.83], [3.65, 1.95, 0.65], [1.38, 7.9, 2.55], [6.14, 11.24, 2.75], [1.01, 7.34, 10.89], [8.41, 7.12, 0.86], [9.06, 2.02, 9.72], [1.1, 0.84, 8.38], [5.7, 10.48, 10.21], [8.93, 4.06, 11.39], [8.46, 1.65, 0.79], [0.19, 10.03, 2.36], [9.78, 4.13, 8.9], [11.27, 5.04, 10.91], [3.81, 4.01, 8.58], [7.56, 8.48, 10.2], [3.57, 0.32, 2.76], [2.73, 5.77, 6.82], [7.58, 6.97, 3.32], [4.02, 6.55, 9.1], [4.39, 9.55, 3.83], [7.15, 4.36, 6.4], [11.47, 5.49, 2.52], [1.52, 0.46, 1.16], [10.12, 8.55, 10.94], [5.86, 6.34, 1.32], [8.36, 7.52, 5.89], [7.25, 3.34, 4.1], [8.58, 10.86, 2.13], [7.57, 9.44, 4.14], [4.68, 9.68, 6.45], [10.53, 0.09, 0.58], [10.32, 3.83, 4.97], [6.73, 8.9, 1.71], [7.68, 10.41, 8.47], [2.37, 5.18, 0.13], [1.58, 5.43, 9.11], [0.89, 7.79, 6.79], [5.82, 7.71, 5.14], [9.09, 6.35, 9.95], [10.9, 8.05, 3.58], [0.83, 9.87, 11.23], [1.16, 6.26, 4.75], [3.16, 7.84, 5.31], [1.61, 9.99, 7.29], [2.49, 8.2, 8.49]], "Si": [[1.99, 6.93, 5.97], [3.05, 5.36, 8.37], [0.4, 10.83, 0.94], [7.03, 7.26, 1.78], [3.17, 0.55, 1.16], [7.28, 10.06, 2.68], [9.79, 4.92, 10.32], [2.25, 11.25, 8.04], [4.75, 11.12, 3.58], [4.52, 8.65, 5.2], [7.43, 7.87, 4.68], [0.16, 8.62, 10.41], [0.45, 6.7, 3.35], [4.74, 11.31, 6.52], [7.25, 10.08, 9.98], [8.93, 0.1, 0.73], [4.12, 10.21, 10.43], [8.16, 2.64, 10.98], [1.25, 5.74, 10.7], [8.78, 7.65, 10.89]]}}, "density": {"method": "The volume that VASP's r²SCAN+rVV10 gave after the learned potential's quench.", "known_error": "It was 4% from the measured density (root mean square) in 45 oxide glasses and dense films.", "g_per_cm3": 2.23}, "thermal_conductivity": {"method": "Calculated by the harmonic theory of Allen and Feldman, in r²SCAN+rVV10 without spin, by our plane-wave PAW DFT code. That relaxed the cell's atoms again at its volume, to 0.003 eV/Å, and found its force constants by perturbation theory, at 500 eV and Γ. They were interpolated to 4×4×4 wavevectors, with the long-ranged forces of the Born charges. A mode's diffusivity sums its couplings to the others by the heat flux, and we gave that sum's delta function a Gaussian's standard deviation of 1.3 meV, which is four spacings of the lower half of the modes. The modes have Bose–Einstein statistics, and the structure is frozen at every temperature. Anharmonicity, the long free paths of sound waves, any electrons' heat and a film's interfaces are left out.", "known_error": "It usually reads low, and it failed its check on films. For about 55 bulk oxide glasses at room temperature, it gave a median 0.8 of the measured value, and 0.65 to 1.1 for eight in ten. About a quarter of those were measured as diffusivities, which we multiplied by our own heat capacities. For 19 oxide and nitride films the median was 0.8 too, but that range was 0.5 to 1.6, and it predicted the changes between one laboratory's films no better than assuming none. In–Zn and In–Ga–Zn oxides read 0.45 to 0.75, and no oxide of Hf or Zr could be checked. Other temperatures are nearly unchecked, and the cold values can be much lower still, as Si₃N₄'s was at 100 K.", "cautions": ["Some of these results are doubtful; see the notes after them."], "at_300_k_w_per_m_k": 0.594, "along_x_y_and_z_at_300_k_w_per_m_k": [0.624, 0.537, 0.621], "by_temperature_w_per_m_k": {"100 K": 0.349, "150 K": 0.445, "200 K": 0.51, "250 K": 0.558, "300 K": 0.594, "400 K": 0.646, "500 K": 0.679, "600 K": 0.702}, "notes_on_the_results": {"cautions": ["In this cell, some interpolated modes away from Γ are imaginary, and are left out."]}}, "dielectric_response": {"method": "Perturbation theory in r²SCAN+rVV10 by our DFT code, on a shifted 2×2×2 mesh, with the ions' part from the harmonic modes at Γ. One soft mode can dominate that part in a cell.", "known_error": "These weren't themselves checked against measurements. In 356 oxide cells both constants were a median 2% above those of a method in VASP, whose static constant erred by about 25% against measured oxides. That one was 1.6 to 1.8 times too high for five of nine films with much La or Zr, and only 0.4 to 0.6 of the four highest measured constants, those of Nb₂O₅, SrTa₂O₆, LaLuO₃ and a bismuth borate.", "electronic_dielectric_constant": 2.18, "static_dielectric_constant": 5.73, "mean_born_charges_e": {"B": 1.89, "K": 1.18, "O": -1.56, "Si": 3.06}}, "notes_on_the_results": {"caution": ["In this cell, as last relaxed in r²SCAN+rVV10 by our DFT code, boron has only two neighbours within 2 Å at 2 of 8 sites. The learned potential's fast quench often leaves such atoms, which a real glass needn't have. In r²SCAN+rVV10, cells with them typically have a harmonic mode at 1,800 to 2,100 cm⁻¹, which cells without them lack."]}, "run_times": ["r²SCAN+rVV10 relaxation, perturbation theory with a field and Allen–Feldman sums in our DFT code (98 atoms): 465 s on 16 vCPUs (AMD EPYC)."]}